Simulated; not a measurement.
{"formula": "C3H4Cl2N4O4", "space_group": "Cc", "property": "band gap", "method": {"name": "HSE06, without phonons or spin–orbit coupling, but for the values that name the coupling", "program": "dft", "known_error": ""}, "notes": ["Coordinates of k are in the reciprocal axes of the conventional cell."], "values": {"band_gap_eV": 3.18, "gap_type": "indirect", "valence_top_at": "zone-boundary point k = (0.5, 0.5, 0)", "conduction_bottom_at": "zone-boundary point k = (0, 1, 0)", "least_direct_gap_eV": 3.23, "least_direct_gap_at": "Γ", "band_gap_with_spin_orbit_eV": 3.18}, "structure": {"cell": {"a": 5.901, "b": 16.4, "c": 8.336, "beta": 100.32}, "sites": [["C", "4a", 0, 0.0877, 0], ["C", "4a", 0.1392, 0.1495, 0.1118], ["C", "4a", 0.1644, 0.1327, 0.7572], ["H", "4a", 0.0791, 0.1357, 0.6305], ["H", "4a", 0.1828, 0.1947, 0.8039], ["H", "4a", 0.3351, 0.1056, 0.7638], ["H", "4a", 0.4338, 0.4629, 0.2798], ["O", "4a", 0.1717, 0.2938, 0.1205], ["O", "4a", 0.1929, 0.0873, 0.3726], ["O", "4a", 0.3566, 0.2585, 0.4844], ["O", "4a", 0.4341, 0.3178, 0.8246], ["N", "4a", 0.0206, 0.0837, 0.8443], ["N", "4a", 0.0485, 0.238, 0.0665], ["N", "4a", 0.0822, 0.1383, 0.2889], ["N", "4a", 0.3664, 0.455, 0.5772], ["Cl", "4a", 0.1888, 0.4787, 0.9537], ["Cl", "4a", 0.433, 0.1438, 0.1228]], "relaxed_in": "r²SCAN+rVV10", "starting_structure": "a measured one from the Crystallography Open Database"}, "ground_state": {"method": "r²SCAN+rVV10", "program": "dft", "energy_above_hull_meV_per_atom": 662, "band_gap_eV": 2.08, "magnetic_order": "none"}, "notes_on_the_results": {"notes": ["Spin–orbit coupling doesn't change the gap in r²SCAN on this structure, and so is taken not to change HSE06's."]}, "run_times": {"this_property": ["HSE06 single point with band energies (34 atoms, 24 k-points, bands at 1 k-point): 36 s on 16 vCPUs (AMD EPYC).", "r²SCAN single point (34 atoms, 24 k-points): 20 s on 4 vCPUs (AMD EPYC).", "r²SCAN single point (34 atoms, 108 k-points): 19 s on 16 vCPUs (Intel Xeon).", "r²SCAN single point with band energies, 2 runs (34 atoms, 24 k-points): 13 s (bands at 28 k-points) and 21 s (bands at 70 k-points) on 16 vCPUs (AMD EPYC).", "r²SCAN+SOC single point with band energies (34 atoms, 24 k-points, with a search for the band edges over many further k-points): 97 s on 16 vCPUs (AMD EPYC).", "Together these used 51 vCPU-minutes.", "Of these, the runs added for a study of the band edges with spin–orbit coupling (methods run: r²SCAN, r²SCAN+SOC) used 41 vCPU-minutes.", "A calculation may also rest on runs that weren't added for it."]}}